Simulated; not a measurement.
{"material": "amorphous Ca₀.₇Ti₀.₃O₁.₃ on GaN", "family": "amorphous insulators on GaN and silicon carbide", "design": {"channel": "GaN", "host": "Ca", "guest": "Ti", "share": 0.3, "nitrogen": 0}, "what": "one cell of amorphous Ca₀.₇Ti₀.₃O₁.₃", "formula": "Ca33Ti14O61", "method": "Quenched from the melt with the learned potential PET-MAD, which also gave the vibrations, and relaxed with its cell in r²SCAN (our DFT code). The gap with vibrations is from one snapshot, so its difference from the gap at rest is noisy. A gap is at Γ. It passes over one filled level for every 20 anions, and up to as many empty ones that are spread over fewer than ten atoms. The optical permittivity is from r²SCAN in VASP.", "check_against_measurements": {"summary": "Barriers for holes were compared with 18 photoemission values from three groups, mostly of simple oxides on GaN. A change of insulator within one group's values was 0.63 eV off, against 1.03 eV for predicting no change, but among the metal oxides alone it was hardly better than predicting no change. Barriers for electrons failed the same check (1.6 eV off, no better than no change), and oxynitrides, the interface's own dipole and the other properties are unchecked.", "properties": {"barrier for holes": {"bar": "missed, with an error in a change of 0.63 eV, where 0.5 was allowed and predicting no change gives 1.03", "least_change_taken_as_resolved": "0.65 eV"}}, "failed": {"barrier for electrons": "an error in a change of 1.63 eV, against a bar of 0.50 and 1.60 for predicting no change"}}, "known_limit": "Against 12 measured cases on GaN and SiC, ten of this method's conduction edges were within about 0.8 eV, as often high as low. MgO's was about 3 eV too low, and that of an oxide of Al and Ti 1.5 eV too high. So a change in the barrier for electrons between insulators was no better than predicting none.", "caveats": ["By our own rule, a cell is partly crystallised if its cations' strongest Bragg peak is over half a perfect crystal's. Glassy ones have 0.15 to 0.4 of it, and some lie between.", "The hybrid's gaps of these glasses can miss those of real films by about 2 eV either way. Silica's is 9.9 eV against a measured 8.9 (Afanas'ev and Stesmans, 2000), and MgO's barriers on GaN are 2.3 eV for holes and 0.1 for electrons, against a measured 1.2 and 2.8 (Supardan and colleagues, 2019)."], "quench_ps": 14.4, "partly_crystallised": false, "density_g_cm3": 2.905, "optical_permittivity_zz": 3.263, "gap_ev": {"r2scan": 3.827, "hse06": 4.84, "dielectric_dependent_pbe0": 6.075, "dielectric_dependent_pbe0_with_vibrations": 5.771}, "cations": {"Ca": {"anions_around": 5.455, "median_bond_angstrom": 2.343}, "Ti": {"anions_around": 4.429, "median_bond_angstrom": 1.847}}, "largest_force_left_ev_angstrom": 0.062, "structure_from_learned_potential": {"lattice_angstrom": [[11.937, 0.0, 0.0], [0.0, 11.937, 0.0], [0.0, 0.0, 11.937]], "sites_fractional": [["Ca", 0.6804, 0.2036, 0.7731], ["O", 0.5172, 0.4807, 0.3788], ["O", 0.0847, 0.5475, 0.4693], ["Ca", 0.3748, 0.1671, 0.7639], ["Ti", 0.8806, 0.0659, 0.6963], ["O", 0.0427, 0.197, 0.0606], ["O", 0.4366, 0.4395, 0.927], ["Ti", 0.5815, 0.6145, 0.3878], ["O", 0.2317, 0.3835, 0.4741], ["O", 0.2356, 0.1046, 0.6528], ["O", 0.5184, 0.2565, 0.8433], ["O", 0.1672, 0.814, 0.7805], ["O", 0.5617, 0.0774, 0.6603], ["O", 0.3991, 0.7174, 0.8348], ["Ca", 0.7107, 0.9993, 0.187], ["Ca", 0.2749, 0.9146, 0.6663], ["Ti", 0.1594, 0.4561, 0.3513], ["O", 0.3482, 0.5894, 0.563], ["Ca", 0.7018, 0.5044, 0.6506], ["Ca", 0.2006, 0.8867, 0.1336], ["O", 0.8424, 0.3794, 0.2214], ["Ca", 0.1915, 0.4966, 0.634], ["Ca", 0.9412, 0.0082, 0.4403], ["Ti", 0.1785, 0.1515, 0.0005], ["Ti", 0.9392, 0.8745, 0.1788], ["Ti", 0.4863, 0.3958, 0.7735], ["O", 0.5517, 0.5387, 0.7618], ["Ca", 0.2482, 0.1962, 0.4838], ["O", 0.7902, 0.5224, 0.8227], ["O", 0.7028, 0.6001, 0.3031], ["O", 0.895, 0.7412, 0.2454], ["O", 0.0882, 0.313, 0.6789], ["Ca", 0.2488, 0.4085, 0.8879], ["Ca", 0.8749, 0.1404, 0.9819], ["O", 0.6632, 0.4866, 0.0393], ["Ca", 0.4331, 0.8734, 0.9677], ["O", 0.2116, 0.2146, 0.8613], ["O", 0.9486, 0.1892, 0.3618], ["O", 0.7048, 0.2545, 0.3635], ["Ca", 0.9377, 0.2801, 0.5422], ["Ca", 0.414, 0.4117, 0.5176], ["O", 0.262, 0.7464, 0.0096], ["Ca", 0.0986, 0.1443, 0.2431], ["Ca", 0.1747, 0.6175, 0.1309], ["Ca", 0.8555, 0.5668, 0.1897], ["Ti", 0.1935, 0.9122, 0.3898], ["O", 0.4, 0.9858, 0.8144], ["Ca", 0.0294, 0.384, 0.1244], ["O", 0.0062, 0.0872, 0.8138], ["O", 0.273, 0.5315, 0.2859], ["Ca", 0.0435, 0.9002, 0.9125], ["Ca", 0.9657, 0.6081, 0.8573], ["Ca", 0.5312, 0.5966, 0.9328], ["O", 0.0457, 0.5386, 0.2508], ["Ca", 0.0403, 0.7045, 0.357], ["O", 0.2341, 0.0595, 0.3507], ["O", 0.9182, 0.7878, 0.8316], ["O", 0.8547, 0.4504, 0.55], ["O", 0.5471, 0.984, 0.3074], ["O", 0.1505, 0.3261, 0.2724], ["O", 0.185, 0.5759, 0.8307], ["O", 0.1917, 0.4491, 0.0558], ["O", 0.5914, 0.8495, 0.1119], ["O", 0.2041, 0.7833, 0.2987], ["O", 0.8589, 0.9462, 0.0626], ["O", 0.9041, 0.7002, 0.4967], ["O", 0.7989, 0.1802, 0.628], ["O", 0.9147, 0.498, 0.0145], ["O", 0.6272, 0.6477, 0.5278], ["O", 0.5816, 0.3516, 0.6454], ["Ca", 0.4775, 0.679, 0.6592], ["O", 0.3136, 0.8782, 0.4755], ["Ti", 0.1083, 0.1703, 0.72], ["Ti", 0.2502, 0.709, 0.8612], ["Ti", 0.5284, 0.9491, 0.7408], ["O", 0.7862, 0.1629, 0.1523], ["O", 0.1808, 0.0038, 0.99], ["Ti", 0.8266, 0.2402, 0.2763], ["Ti", 0.4989, 0.8629, 0.2277], ["O", 0.0837, 0.8792, 0.4887], ["O", 0.0134, 0.1167, 0.6023], ["O", 0.471, 0.8668, 0.6302], ["O", 0.4922, 0.2905, 0.179], ["O", 0.0517, 0.9534, 0.2581], ["O", 0.3513, 0.3738, 0.7105], ["O", 0.0392, 0.8015, 0.0849], ["Ca", 0.4671, 0.9933, 0.4845], ["Ca", 0.317, 0.3693, 0.1666], ["O", 0.7867, 0.0527, 0.8253], ["O", 0.0104, 0.6003, 0.6772], ["Ti", 0.784, 0.446, 0.9509], ["O", 0.3834, 0.9257, 0.1554], ["Ca", 0.7729, 0.773, 0.3868], ["O", 0.5935, 0.8624, 0.8488], ["Ca", 0.987, 0.799, 0.6534], ["Ca", 0.5648, 0.3152, 0.0122], ["Ca", 0.7717, 0.8772, 0.9005], ["Ca", 0.4117, 0.1292, 0.251], ["O", 0.434, 0.1819, 0.4544], ["O", 0.4951, 0.7363, 0.3273], ["O", 0.2719, 0.1821, 0.116], ["O", 0.7603, 0.2957, 0.9273], ["Ca", 0.6183, 0.2114, 0.5221], ["Ti", 0.9516, 0.5648, 0.5464], ["O", 0.8248, 0.9353, 0.3105], ["Ca", 0.632, 0.3967, 0.2552], ["Ca", 0.3268, 0.682, 0.4044], ["O", 0.8652, 0.9427, 0.6145]]}, "structure_after_r2scan": {"lattice_angstrom": [[12.124, 0.064, -0.087], [0.064, 11.918, 0.024], [-0.087, 0.024, 11.744]], "sites_fractional": [["Ca", 0.6781, 0.2013, 0.7681], ["O", 0.5187, 0.4844, 0.3793], ["O", 0.0803, 0.5392, 0.4734], ["Ca", 0.369, 0.1697, 0.7647], ["Ti", 0.8814, 0.0675, 0.693], ["O", 0.0402, 0.1985, 0.0603], ["O", 0.4398, 0.4349, 0.934], ["Ti", 0.5844, 0.6168, 0.3897], ["O", 0.2391, 0.3876, 0.4781], ["O", 0.2325, 0.1069, 0.648], ["O", 0.5187, 0.2502, 0.8456], ["O", 0.169, 0.8158, 0.7824], ["O", 0.56, 0.0776, 0.6545], ["O", 0.4014, 0.719, 0.8399], ["Ca", 0.7109, 0.996, 0.1822], ["Ca", 0.2737, 0.9155, 0.6649], ["Ti", 0.1611, 0.4546, 0.3542], ["O", 0.3486, 0.5926, 0.5658], ["Ca", 0.6991, 0.5027, 0.6538], ["Ca", 0.2022, 0.8851, 0.1335], ["O", 0.8452, 0.3771, 0.2193], ["Ca", 0.1937, 0.4977, 0.6359], ["Ca", 0.9444, 0.0059, 0.4378], ["Ti", 0.1744, 0.154, 0.9991], ["Ti", 0.9405, 0.8728, 0.1778], ["Ti", 0.4875, 0.3925, 0.7784], ["O", 0.551, 0.5354, 0.7673], ["Ca", 0.2486, 0.2008, 0.4769], ["O", 0.7872, 0.5319, 0.8262], ["O", 0.7046, 0.6012, 0.3057], ["O", 0.8978, 0.739, 0.2462], ["O", 0.084, 0.3144, 0.6706], ["Ca", 0.2539, 0.4088, 0.8915], ["Ca", 0.874, 0.1429, 0.9794], ["O", 0.6648, 0.483, 0.0441], ["Ca", 0.4357, 0.8728, 0.9663], ["O", 0.208, 0.2174, 0.8588], ["O", 0.9437, 0.1845, 0.3534], ["O", 0.7084, 0.2601, 0.3645], ["Ca", 0.9291, 0.2805, 0.5345], ["Ca", 0.4161, 0.4168, 0.5208], ["O", 0.2622, 0.7444, 0.0137], ["Ca", 0.0962, 0.1418, 0.2424], ["Ca", 0.1727, 0.6178, 0.132], ["Ca", 0.8575, 0.5641, 0.1949], ["Ti", 0.1928, 0.9098, 0.3903], ["O", 0.3986, 0.9882, 0.8128], ["Ca", 0.0319, 0.3838, 0.1255], ["O", 0.0052, 0.0907, 0.811], ["O", 0.2718, 0.5304, 0.2868], ["Ca", 0.0426, 0.9029, 0.9115], ["Ca", 0.9625, 0.611, 0.8631], ["Ca", 0.531, 0.5924, 0.941], ["O", 0.0475, 0.5363, 0.2519], ["Ca", 0.0425, 0.7009, 0.3602], ["O", 0.2317, 0.0568, 0.3493], ["O", 0.92, 0.7895, 0.8311], ["O", 0.8523, 0.4524, 0.5558], ["O", 0.5501, 0.984, 0.3067], ["O", 0.1518, 0.3212, 0.2799], ["O", 0.1934, 0.576, 0.8312], ["O", 0.1905, 0.4478, 0.0575], ["O", 0.5903, 0.8491, 0.1102], ["O", 0.2019, 0.7793, 0.2993], ["O", 0.8604, 0.9469, 0.06], ["O", 0.9079, 0.6989, 0.4987], ["O", 0.7966, 0.1797, 0.6225], ["O", 0.9133, 0.4973, 0.0169], ["O", 0.6263, 0.6482, 0.5334], ["O", 0.5796, 0.3499, 0.6457], ["Ca", 0.4779, 0.6797, 0.6639], ["O", 0.3149, 0.8761, 0.4737], ["Ti", 0.1052, 0.1725, 0.7136], ["Ti", 0.2532, 0.7097, 0.8629], ["Ti", 0.5257, 0.9521, 0.7392], ["O", 0.7701, 0.1655, 0.1437], ["O", 0.1764, 0.0059, 0.992], ["Ti", 0.8222, 0.2382, 0.2702], ["Ti", 0.5002, 0.8639, 0.227], ["O", 0.088, 0.8779, 0.4933], ["O", 0.0093, 0.1185, 0.596], ["O", 0.4697, 0.8663, 0.6296], ["O", 0.4924, 0.2901, 0.1808], ["O", 0.0507, 0.9514, 0.2594], ["O", 0.3533, 0.3736, 0.7139], ["O", 0.0403, 0.7997, 0.0839], ["Ca", 0.4642, 0.9925, 0.4826], ["Ca", 0.3186, 0.3695, 0.1691], ["O", 0.789, 0.0541, 0.823], ["O", 0.0129, 0.6, 0.6841], ["Ti", 0.7833, 0.4478, 0.9519], ["O", 0.3836, 0.9259, 0.1548], ["Ca", 0.7777, 0.7733, 0.3875], ["O", 0.5955, 0.8697, 0.8492], ["Ca", 0.9904, 0.7989, 0.6538], ["Ca", 0.5725, 0.3079, 0.0159], ["Ca", 0.7733, 0.8781, 0.8943], ["Ca", 0.412, 0.1285, 0.2476], ["O", 0.4316, 0.1814, 0.4473], ["O", 0.4959, 0.736, 0.3264], ["O", 0.2691, 0.1857, 0.1147], ["O", 0.7612, 0.2992, 0.9195], ["Ca", 0.613, 0.2116, 0.5158], ["Ti", 0.9517, 0.5622, 0.5528], ["O", 0.8264, 0.9339, 0.3079], ["Ca", 0.6312, 0.4001, 0.255], ["Ca", 0.3305, 0.6818, 0.4021], ["O", 0.8692, 0.9426, 0.6116]]}, "run_times": ["r²SCAN and HSE06 on the channel's crystal in our DFT code (4 atoms): 11 s on 16 vCPUs (Intel Xeon).", "melt, quench and vibrations of the glass with PET-MAD, 6 runs (108 atoms): 2,183 to 3,921 s each on 4 vCPUs (AMD EPYC).", "r²SCAN relaxation of the glass in our DFT code, 6 runs (108 atoms): 169 to 1,045 s each on 16 vCPUs (Intel Xeon).", "levels of the glass in our DFT code, once with HSE06 and twice with dielectric-dependent PBE0, 6 runs (108 atoms): 362 to 1,057 s each on 16 vCPUs (AMD EPYC, Intel Xeon).", "melt and quench of the insulator on the channel with PET-MAD, 10 runs (292 atoms): 679 to 2,057 s each on 16 vCPUs (AMD EPYC, Intel Xeon).", "r²SCAN relaxation of the stack in our DFT code, 10 runs (382 atoms): 493 to 1,158 s each on 16 vCPUs (AMD EPYC, Intel Xeon)."]}